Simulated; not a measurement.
{"formula": "Ag3NpCl8", "space_group": "R-3m", "property": "orbital make-up of the electronic states", "method": {"name": "r²SCAN+rVV10, with Löwdin's projections of the states", "program": "our DFT code", "known_error": "In our tests on 61 crystals, our DFT code and VASP agreed within 0.05 eV on a centre and 1 point on a share nine times in ten, but another choice of orbitals often changes a share by 10 to 60% of itself, and typically moves a centre by 0.1 eV, or by 0.3 for an early metal's d and 0.7 for a metal's p."}, "notes": ["Our DFT code projects the states on free atoms' orbitals, made orthogonal by Löwdin's method, and our own script averages over energy, so counts and shares are approximate.", "A shell's centre is the mean energy of the middle 80% of its filled states, over all its element's atoms, and its marks are the means around their 10% and 90% points. Its count includes its share of the bonds, so a formally empty shell has one too.", "Energies are from the Fermi level, and states are counted down to −12 eV, or −17 for Np 6d and Cl 3p. A shell may have gaps between its marks, so its centre is a mean and needn't be a level. Weight in a distant band can pull a mark far out, and the centre too.", "In reality the 5f states of Np are much changed by spin–orbit coupling and by correlation, which are left out, so their figures are only a rough guide.", "Densities of states are of both spins, and are converged to about 5%, except beside narrow peaks and in dips. Those at the Fermi level are averaged over about 0.1 eV, so beside a steep edge they take in its tail.", "The rest of the states lies in shells that aren't named, such as most elements' outer s, or in no orbital, as between the atoms. Most metals' empty p shells aren't projected on, so their neighbours' counts and shares take in part of that weight.", "The d shell of Np is wide enough to take in part of the neighbours' states, so its weight in the filled states and at the Fermi level can be too high.", "The remaining notes are on the crystal's structure and ground state.", "A partly filled 5f shell has several states in r²SCAN, and a calculation can end in one that is up to 0.1 eV per atom above the lowest, with another gap and another ranking of the magnetic orders.", "The ground state's moments on neptunium are the spins alone, without the orbital moments that spin–orbit coupling brings. The real moments on neptunium, and their order, may be quite different, or they may vanish.", "Without a U, r²SCAN+rVV10 can turn an insulating oxide or halide with moments into a metal.", "r²SCAN+rVV10 can give a metal moments that are too large, or that the real one lacks, and can choose the wrong order."], "caution": "The crystal's structure or ground state is in some doubt; see the notes after the results.", "structure": {"cell": {"a": 7.829, "c": 17.164}, "sites": [["Ag", "9d", 0.5, 0, 0.5], ["Np", "3b", 0, 0, 0.5], ["Cl", "6c", 0, 0, 0.2334], ["Cl", "18h", 0.1559, 0.8441, 0.5894]], "relaxed_in": "r²SCAN+rVV10", "starting_structure": "a calculated one from the Alexandria database"}, "values": {"filled_shells": {"Ag 4d": {"electrons_per_atom": 9.8, "centre_eV": -2.4, "lower_mark_eV": -4.0, "upper_mark_eV": -0.7}, "Np 6d": {"electrons_per_atom": 2.1, "centre_eV": null, "lower_mark_eV": null, "upper_mark_eV": -2.5}, "Np 5f": {"electrons_per_atom": 3.8, "centre_eV": -1.14, "lower_mark_eV": -2.8, "upper_mark_eV": -0.4}, "Cl 3p": {"electrons_per_atom": 5.4, "centre_eV": -2.84, "lower_mark_eV": -4.2, "upper_mark_eV": -0.9}}, "states_at_the_fermi_level_per_eV_per_atom": 0.69, "mean_states_per_eV_per_atom_in_ranges_from_the_fermi_level": {"−1.5 to 0 eV": 0.84, "−0.3 to 0 eV": 0.77, "0 to 0.3 eV": 0.28, "0 to 1.5 eV": 0.25}, "shares_at_the_fermi_level_percent": {"Cl 3p": 52, "Ag 4d": 40, "Np 5f": 5, "Np 6d": 1, "the rest": 3}, "states_at_the_fermi_level_per_eV_per_atom_of_its_element": {"Ag 4d": 1.11, "Np 6d": 0.078, "Np 5f": 0.38, "Cl 3p": 0.54}}, "ground_state": {"method": "r²SCAN+rVV10", "program": "our DFT code", "energy_above_hull_meV_per_atom": 26, "magnetic_order": "antiferromagnetic", "kind_of_order_is_decided_in_this_method": false}, "notes_on_the_results": {"notes": ["Part of Np 6d lies far down, among the s bands, which pull its lower mark down to −15.1 eV, and can pull its centre too, which comes out at −5.83 eV, so neither is given as a value.", "Within 1.5 eV of the Fermi level the density of states, per eV and atom and averaged over about 0.1 eV, is highest (1.33) at −0.45 eV. It stays above half of that from −1.03 to +0.03 eV. Unaveraged, it is under 0.002, as in a gap or a very light band, from about +0.13 to +1.23 eV.", "The remaining notes are on the crystal's structure and ground state.", "The magnetic order is undecided, since the orders that were compared may have ended in different structures or states.", "In its magnetic order, a distortion strains the crystal by up to 0.3% and shifts atoms by up to 0.04 Å, which is averaged out in the structure that is given.", "The ground state's Fermi level lies about 0.1 eV below a gap of about 1.1 eV, with 4 holes between them for every 48 atoms. r²SCAN puts the filled 5f levels of neptunium too high and the empty ones too low, which can close a gap."]}, "run_times": {"this_property": ["Our DFT code, r²SCAN+rVV10 single point with density of states (48 atoms, 108 k-points, 300-point k-mesh for the density of states, spin-polarised): 27 min on 16 vCPUs (Intel Xeon)."]}}